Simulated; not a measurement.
{"formula": "Zr6TiAl5", "space_group": "Immm", "property": "orbital make-up of the electronic states", "method": {"name": "r²SCAN, with Löwdin's projections of the states", "program": "our DFT code", "known_error": "In our tests on 61 crystals, our DFT code and VASP agreed within 0.05 eV on a centre and 1 point on a share nine times in ten, but another choice of orbitals often changes a share by 10 to 60% of itself, and typically moves a centre by 0.1 eV, or by 0.3 for an early metal's d and 0.7 for a metal's p."}, "notes": ["Our DFT code projects the states on free atoms' orbitals, made orthogonal by Löwdin's method, and our own script averages over energy, so counts and shares are approximate.", "A shell's centre is the mean energy of the middle 80% of its filled states, over all its element's atoms, and its marks are the means around their 10% and 90% points. Its count includes its share of the bonds, so a formally empty shell has one too.", "Energies are from the Fermi level, and states are counted down to −17 eV. A shell may have gaps between its marks, so its centre is a mean and needn't be a level. Weight in a distant band can pull a mark far out, and the centre too.", "Densities of states are of both spins, and are converged to about 5%, except beside narrow peaks and in dips. Those at the Fermi level are averaged over about 0.1 eV, so beside a steep edge they take in its tail.", "The rest of the states lies in shells that aren't named, such as most elements' outer s, or in no orbital, as between the atoms. Most metals' empty p shells aren't projected on, so their neighbours' counts and shares take in part of that weight.", "The remaining notes are on the crystal's structure and ground state.", "r²SCAN can give a metal moments that are too large, or that the real one lacks, and can choose the wrong order."], "values": {"filled_shells": {"Zr 4d": {"electrons_per_atom": 3.2, "centre_eV": -1.69, "lower_mark_eV": -4.4, "upper_mark_eV": -0.3}, "Ti 3d": {"electrons_per_atom": 2.8, "centre_eV": -1.14, "lower_mark_eV": -2.8, "upper_mark_eV": -0.2}, "Al 3p": {"electrons_per_atom": 2.3, "centre_eV": -2.51, "lower_mark_eV": -5.5, "upper_mark_eV": -0.8}}, "states_at_the_fermi_level_per_eV_per_atom": 0.69, "mean_states_per_eV_per_atom_in_ranges_from_the_fermi_level": {"−1.5 to 0 eV": 0.84, "−0.3 to 0 eV": 0.81, "0 to 0.3 eV": 0.72, "0 to 1.5 eV": 0.67}, "shares_at_the_fermi_level_percent": {"Zr 4d": 67, "Al 3p": 14, "Ti 3d": 12, "the rest": 7}, "states_at_the_fermi_level_per_eV_per_atom_of_its_element": {"Zr 4d": 0.92, "Ti 3d": 0.97, "Al 3p": 0.23}}, "structure": {"cell": {"a": 4.32, "b": 8.155, "c": 13.247}, "sites": [["Zr", "4g", 0, 0.2481, 0], ["Zr", "8l", 0, 0.2504, 0.3322], ["Ti", "2b", 0, 0.5, 0.5], ["Al", "2c", 0.5, 0.5, 0], ["Al", "4i", 0, 0, 0.1631], ["Al", "4j", 0.5, 0, 0.3327]], "relaxed_in": "r²SCAN", "starting_structure": "a calculated one from the Alexandria database"}, "ground_state": {"method": "r²SCAN", "program": "our DFT code", "energy_above_hull_meV_per_atom": 91, "magnetic_order": "antiferromagnetic"}, "notes_on_the_results": {"notes": ["Within 1.5 eV of the Fermi level the density of states, per eV and atom and averaged over about 0.1 eV, is highest (1.02) at −1.20 eV. Within 1.5 eV of the Fermi level it is lowest (0.55) at +1.10 eV."]}, "run_times": {"this_property": ["Our DFT code, r²SCAN single point with density of states (24 atoms, 5×5×5 k-mesh, 900-point k-mesh for the density of states, spin-polarised): 14 min on 16 vCPUs (AMD EPYC)."]}}